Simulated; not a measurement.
{"formula": "YRe4Si2", "space_group": "P4_2/mnm", "property": "plasma frequency and Fermi velocity", "method": {"name": "r²SCAN", "program": "The DFT code and BoltzTraP2 26.3.1", "known_error": "In our tests on 28 metals, its plasma frequencies missed the measured ones by 13% in the median and were mostly too high, most of all in the magnets Fe and FeSn, at 1.7 and 2.6 times the measured."}, "notes": ["BoltzTraP2 interpolated the bands from 240 irreducible k-points. The sums over the Fermi surface are at 300 K, without spin–orbit coupling. The plasma frequency is Drude's, unscreened. All electrons are taken to have one mean free path λ, which isn't calculated. Correlations that make electrons heavier are left out."], "caution": "The crystal's structure or ground state is in some doubt; see the notes after the results.", "structure": {"cell": {"a": 7.362, "c": 4.122}, "sites": [["Y", "2a", 0, 0, 0], ["Re", "8i", 0.1576, 0.5938, 0], ["Si", "4f", 0.2908, 0.2908, 0]], "relaxed_in": "r²SCAN", "starting_structure": "a calculated one from the Materials Project"}, "values": {"plasma_frequency_eV": 3.71, "rms_fermi_velocity_1e5_m_per_s": 4.22, "resistivity_times_mean_free_path_1e-16_ohm_m2": 15.9, "lowest_plasma_frequency_eV": 3.1, "highest_plasma_frequency_eV": 4.71, "resistivity_times_mean_free_path_along_best_axis_1e-16_ohm_m2": 10.6, "resistivity_times_mean_free_path_along_worst_axis_1e-16_ohm_m2": 21.2}, "ground_state": {"method": "r²SCAN", "program": "dft", "energy_above_hull_meV_per_atom": 0, "magnetic_order": "none"}, "notes_on_the_results": {"notes": ["The plasma frequency is 3.10 eV in the ab plane and 4.71 along c, with a root mean square of 3.71. On their own k-mesh, these sums have 0.47 states per eV and atom at the Fermi level.", "The resistivity times λ is 21.2 × 10⁻¹⁶ Ω m² in the ab plane and 10.6 along c, with a harmonic mean of 15.9.", "The remaining notes are on the crystal's structure and ground state.", "Learned potentials relaxed some other structures of this formula and put them higher, and DFT didn't calculate them, so one may still be lower."]}, "run_times": {"this_property": ["r²SCAN single point with band energies (14 atoms, 192 k-points, bands at 48 k-points): 21 s on 4 vCPUs (AMD EPYC).", "r²SCAN single point with band energies, 4 runs (14 atoms, 192 k-points): from 15 s (bands at 240 k-points) to 18 s (bands at 110 k-points) on 16 vCPUs (AMD EPYC), summing to 65 s.", "BoltzTraP2, band interpolation and Boltzmann transport, 3 runs (14 atoms): from 3 s (9 bands, 48 irreducible k-points) to 4 s (9 bands, 240 irreducible k-points) on 4 vCPUs (AMD EPYC), summing to 10 s.", "Together these used 19 vCPU-minutes."]}}